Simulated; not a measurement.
{"formula": "Ba3CaSn2O6", "space_group": "P-3m1", "property": "shifts of the vibrations at Γ with pressure", "method": {"name": "harmonic modes at Γ, from force constants by perturbation theory in r²SCAN, in cells with 2% less and more volume, with the shape and atoms relaxed", "program": "The DFT code, with our own scripts for the modes and their slopes", "known_error": "In our tests on 14 insulators without moments, half of 62 measured slopes, all under 10 cm⁻¹ per GPa, were met within 0.4, and nine in ten within 1.1."}, "notes": ["A Grüneisen parameter is −d ln ν/d ln V, and a slope is that times the frequency over the bulk modulus, both at zero pressure and 0 K.", "A line whose frequency is imaginary or zero is given no shift.", "Under 50 cm⁻¹ neither a Grüneisen parameter nor a slope counts as a value, since a small error in the forces can change them much.", "In our tests, two codes' Grüneisen parameters differed by up to 0.15 for lines above 170 cm⁻¹, and mostly by up to 0.4 for those from 90 to 150, and none under 90 was compared. For a line near 90 cm⁻¹ that pressure softens fast, they were −5.9 and −4.4.", "Polar modes are taken at their transverse frequencies.", "A negative frequency is an imaginary one.", "The values leave out spin–orbit coupling.", "The remaining notes are on the crystal's structure and ground state.", "The gap in r²SCAN is typically 20 to 30% too narrow, by our tests."], "caution": "Some of these results are doubtful; see the notes after them.", "structure": {"cell": {"a": 6.116, "c": 7.067}, "sites": [["Ba", "1a", 0, 0, 0], ["Ba", "2d", "1/3", "2/3", 0.3766], ["Ca", "1b", 0, 0, 0.5], ["Sn", "2d", "1/3", "2/3", 0.8531], ["O", "6i", 0.1731, 0.8269, 0.6963]], "relaxed_in": "r²SCAN", "starting_structure": "a calculated one from the Alexandria database"}, "values": {"highest_mode_slope_cm-1_per_GPa": null, "highest_mode_gruneisen_parameter": null, "least_gruneisen_parameter_of_modes_from_50_cm-1": null, "modes": [{"frequency_cm-1": -102, "symmetry": "A2g", "allowed_in": "neither Raman nor infrared", "gruneisen_parameter": null, "slope_cm-1_per_GPa": null, "kinetic_energy_and_motion": "O 100%; turns SnO₃ groups"}, {"frequency_cm-1": -57, "symmetry": "A1u", "allowed_in": "neither Raman nor infrared", "gruneisen_parameter": null, "slope_cm-1_per_GPa": null, "kinetic_energy_and_motion": "O 100%; turns SnO₃ groups"}, {"frequency_cm-1": 48, "symmetry": "Eu", "allowed_in": "infrared", "gruneisen_parameter": null, "slope_cm-1_per_GPa": null, "kinetic_energy_and_motion": "Ba 74%, O 15%"}, {"frequency_cm-1": 59, "symmetry": "Eg", "allowed_in": "Raman", "gruneisen_parameter": null, "slope_cm-1_per_GPa": null, "kinetic_energy_and_motion": "Ba 73%, O 26%"}, {"frequency_cm-1": 92, "symmetry": "A2u", "allowed_in": "infrared", "gruneisen_parameter": null, "slope_cm-1_per_GPa": null, "kinetic_energy_and_motion": "Ba 86%"}, {"frequency_cm-1": 99, "symmetry": "Eu", "allowed_in": "infrared", "gruneisen_parameter": null, "slope_cm-1_per_GPa": null, "kinetic_energy_and_motion": "Ba 69%, Sn 18%"}, {"frequency_cm-1": 104, "symmetry": "A1g", "allowed_in": "Raman", "gruneisen_parameter": null, "slope_cm-1_per_GPa": null, "kinetic_energy_and_motion": "Ba 87%"}, {"frequency_cm-1": 107, "symmetry": "Eg", "allowed_in": "Raman", "gruneisen_parameter": null, "slope_cm-1_per_GPa": null, "kinetic_energy_and_motion": "Sn 58%, O 27%, Ba 15%; shifts SnO₃ groups"}, {"frequency_cm-1": 145, "symmetry": "Eg", "allowed_in": "Raman", "gruneisen_parameter": null, "slope_cm-1_per_GPa": null, "kinetic_energy_and_motion": "O 60%, Sn 31%; turns SnO₃ groups"}, {"frequency_cm-1": 152, "symmetry": "A2u", "allowed_in": "infrared", "gruneisen_parameter": null, "slope_cm-1_per_GPa": null, "kinetic_energy_and_motion": "Ba 53%, Sn 26%"}, {"frequency_cm-1": 155, "symmetry": "Eu", "allowed_in": "infrared", "gruneisen_parameter": null, "slope_cm-1_per_GPa": null, "kinetic_energy_and_motion": "O 80%, Sn 18%; turns SnO₃ groups"}, {"frequency_cm-1": 170, "symmetry": "A1g", "allowed_in": "Raman", "gruneisen_parameter": null, "slope_cm-1_per_GPa": null, "kinetic_energy_and_motion": "Sn 76%; shifts SnO₃ groups"}, {"frequency_cm-1": 254, "symmetry": "Eu", "allowed_in": "infrared", "gruneisen_parameter": null, "slope_cm-1_per_GPa": null, "kinetic_energy_and_motion": "O 88%; bends SnO₃ groups"}, {"frequency_cm-1": 268, "symmetry": "Eu", "allowed_in": "infrared", "gruneisen_parameter": null, "slope_cm-1_per_GPa": null, "kinetic_energy_and_motion": "Ca 90%"}, {"frequency_cm-1": 283, "symmetry": "Eg", "allowed_in": "Raman", "gruneisen_parameter": null, "slope_cm-1_per_GPa": null, "kinetic_energy_and_motion": "O 94%; bends SnO₃ groups"}, {"frequency_cm-1": 284, "symmetry": "A2u", "allowed_in": "infrared", "gruneisen_parameter": null, "slope_cm-1_per_GPa": null, "kinetic_energy_and_motion": "Ca 74%, Sn 17%"}, {"frequency_cm-1": 302, "symmetry": "A2u", "allowed_in": "infrared", "gruneisen_parameter": null, "slope_cm-1_per_GPa": null, "kinetic_energy_and_motion": "O 80%; bends SnO₃ groups"}, {"frequency_cm-1": 387, "symmetry": "A1g", "allowed_in": "Raman", "gruneisen_parameter": null, "slope_cm-1_per_GPa": null, "kinetic_energy_and_motion": "O 93%; bends SnO₃ groups"}, {"frequency_cm-1": 548, "symmetry": "Eg", "allowed_in": "Raman", "gruneisen_parameter": null, "slope_cm-1_per_GPa": null, "kinetic_energy_and_motion": "O 93%; stretches Sn–O antisymmetrically"}, {"frequency_cm-1": 550, "symmetry": "Eu", "allowed_in": "infrared", "gruneisen_parameter": null, "slope_cm-1_per_GPa": null, "kinetic_energy_and_motion": "O 92%; stretches Sn–O antisymmetrically"}, {"frequency_cm-1": 627, "symmetry": "A2u", "allowed_in": "infrared", "gruneisen_parameter": null, "slope_cm-1_per_GPa": null, "kinetic_energy_and_motion": "O 94%; stretches Sn–O symmetrically"}, {"frequency_cm-1": 681, "symmetry": "A1g", "allowed_in": "Raman", "gruneisen_parameter": null, "slope_cm-1_per_GPa": null, "kinetic_energy_and_motion": "O 95%; stretches Sn–O symmetrically"}], "bulk_modulus_GPa": 67, "percent_change_of_axes_for_1_percent_of_volume": {"a": 0.34, "c": 0.32}}, "ground_state": {"method": "r²SCAN", "program": "dft", "energy_above_hull_meV_per_atom": 0, "magnetic_order": "none"}, "notes_on_the_results": {"notes": ["An imaginary frequency means that in r²SCAN the crystal would distort along that vibration. Moving the atoms along the vibration at 102i cm⁻¹ would lower the space group to P-3.", "No shift counts as a value, since the structure is unstable as calculated.", "Its harmonic spectrum, by frozen waves, has a mode of 105i cm⁻¹ at A, so the crystal may distort at 0 K, and all of this is for the undistorted structure."]}, "run_times": {"this_property": ["r²SCAN relaxation in a fixed cell, 5 runs (12 atoms, 180 k-points): from 7 s (1 step) to 14 s (4 steps) on 16 vCPUs (AMD EPYC), summing to 52 s.", "r²SCAN DFPT Γ-point phonons with their ground state, 3 runs (12 atoms, 100 k-points): 15 to 50 s each on 16 vCPUs, summing to 96 s.", "Together these used 39 vCPU-minutes."]}}